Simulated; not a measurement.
{"formula": "SrCaZn2", "space_group": "Fm-3m", "property": "relaxed structure and formation energy", "method": {"name": "r²SCAN", "program": "dft", "known_error": "On alloys and other crystals with few anions or none in our tests, it missed measured formation enthalpies by 0.05 eV per atom and volumes by 1.5% on average. Its competing phases and elements may have used any of our builds. Put on one zero, their energies agreed within 0.13 meV per atom in nine of ten, but about one magnetic run in fifty ended in another state."}, "notes": ["A learned potential took the relaxation's first steps, and DFT finished it. No distortion of lower symmetry was looked for, except any that an order of spins or orbitals brings, so the crystal may be unstable against one.", "The hull is built from a list of measured and predicted phases of these elements, in the same method. Most of those were relaxed by a learned potential and then loosely by DFT, which in a few left the potential's cell as it was.", "The states at the Fermi level are averaged over about 0.1 eV.", "The formation energy is relative to fcc Sr (ferromagnetic in r²SCAN, unlike the real metal; the moments lower that metal by about 8 meV per Sr atom), fcc Ca and hcp Zn."], "structure": {"cell": {"a": 7.55}, "sites": [["Sr", "4a", 0, 0, 0], ["Ca", "4b", 0.5, 0.5, 0.5], ["Zn", "8c", 0.25, 0.25, 0.25]], "relaxed_in": "r²SCAN", "before_relaxation": {"source": "a calculated one from the Alexandria database", "space_group": "Fm-3m", "cell": {"a": 7.596}, "sites": [["Sr", "4a", 0, 0, 0], ["Ca", "4b", 0.5, 0.5, 0.5], ["Zn", "8c", 0.25, 0.25, 0.25]]}}, "values": {"formation_energy_eV_per_atom": -0.181, "energy_above_hull_meV_per_atom": 57, "cohesive_energy_eV_per_atom": 1.89, "band_gap_eV": 0.0, "states_at_fermi_level_per_eV_per_atom": 0.7, "unenhanced_sommerfeld_coefficient_mJ_per_K2_per_mol_of_atoms": 1.65, "density_g_per_cm3": 3.99, "volume_Å3_per_atom": 26.9, "magnetic_order": "none", "dimensions_of_bonding": 3, "is_polar": false, "nearest_neighbours_Å": {"Ca–Zn": 3.27, "Sr–Zn": 3.27}, "neighbours": {"Sr": "8 Zn at 3.27 Å and 6 Ca at 3.77 Å", "Ca": "8 Zn at 3.27 Å and 6 Sr at 3.77 Å", "Zn": "4 Sr at 3.27 Å and 4 Ca at 3.27 Å"}, "shortest_distances_of_other_pairs_Å": {"Zn–Zn": 3.77}, "lowest_mixture_of_other_formulas": [{"formula": "CaZn2", "space_group": "Imma", "share_of_atoms": 0.75, "formation_energy_eV_per_atom": -0.318, "structure_is_from": "the Materials Project"}, {"formula": "Sr", "share_of_atoms": 0.25}], "energy_above_that_mixture_meV_per_atom": 57}, "notes_on_the_results": {"notes": ["Another structure of this formula, one from the Materials Project in space group Pmc2_1, lies 37 meV per atom below the crystal. That structure has a formation energy of −0.218 eV per atom and 29.0 Å³ per atom, and is listed with 8 atoms in its primitive cell. On its own mesh of k-points, that structure's gap is zero in r²SCAN.", "The relaxed crystal is itself among the listed phases, one built by analogy.", "No lower state came from starting with parallel or opposed spins."]}, "run_times": {"relaxation_and_ground_state": ["The learned potential PET-MAD, first guess at the structure, which DFT may not use (4 atoms): 11 s on 4 vCPUs (Intel Xeon).", "r²SCAN single point, 11 runs: from 5 s (4 atoms, 8×8×8 k-mesh, light settings) to 14 s (8 atoms, 256 k-points, spin-polarised, light settings) on 4 vCPUs (Intel Xeon), summing to 93 s.", "r²SCAN relaxation, 2 runs (4 atoms, 4 steps): 9 s (7×7×7 k-mesh) and 12 s (2,000 k-points) on 4 vCPUs (Intel Xeon).", "r²SCAN single point with band energies (4 atoms, 432 k-points, bands at 72 k-points): 9 s on 4 vCPUs (Intel Xeon).", "Together these used 8.9 vCPU-minutes."]}}